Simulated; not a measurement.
{"formula": "Tl2ReBr6", "space_group": "Fm-3m", "property": "refractive index and optical absorption", "method": {"name": "r²SCAN+rVV10 by independent particles, moved to HSE06's gap, without excitons, local fields, phonons or spin–orbit coupling", "program": "dft", "known_error": "We have no test on magnets, and in our tests on 54 other crystals with direct gaps over 1.2 eV, it missed the refractive index measured below the gap by 3% on average."}, "notes": ["Spin–orbit coupling, which is left out, may change the gap and this spectrum.", "The onsets share the error of HSE06's gap. In our one test on a magnet of a 4d or 5d metal HSE06's gap was about 2 eV wider than the measured one, and in 44 magnetic insulators of 3d metals it missed by 0.7 eV on average.", "The remaining notes are on the crystal's structure and ground state.", "Without a U, the gap in r²SCAN+rVV10 of a compound with moments on an open d shell can be several times too narrow.", "The magnetic orders were compared without spin–orbit coupling, which is strong on Re, and can change which is lowest.", "r²SCAN+rVV10 can choose the wrong magnetic order, or give one to a crystal that really has none."], "caution": "Some of these results are doubtful; see the notes after them.", "values": {"refractive_index_at_long_wavelengths": 2.24, "electronic_permittivity": 5.03, "refractive_index_at_589_nm": 2.38, "abbe_number": null, "onset_of_direct_absorption_at_1_per_μm_eV": 2.87, "onset_above_band_gap_eV": 0.44, "onset_of_direct_absorption_at_10_per_μm_eV": 2.94, "direct_absorption_at_589_nm_per_μm": 0, "efficiency_of_an_ideal_solar_cell_0.5_μm_thick_by_direct_absorption_percent": 4.7}, "structure": {"cell": {"a": 10.238}, "sites": [["Tl", "8c", 0.25, 0.25, 0.25], ["Re", "4a", 0, 0, 0], ["Br", "24e", 0.2447, 0, 0]], "relaxed_in": "r²SCAN+rVV10", "starting_structure": "a calculated one, made by putting other elements into a structure from the Materials Project or the Crystallography Open Database and relaxing it with the learned potential PET-OMat"}, "ground_state": {"method": "r²SCAN+rVV10", "program": "dft", "energy_above_hull_meV_per_atom": 0, "magnetic_order": "antiferromagnetic"}, "notes_on_the_results": {"notes": ["Every transition is moved up by 0.94 eV, which makes the least direct gap 2.74 eV, as in HSE06. The band gap in HSE06 is 2.43 eV, and without phonons nothing is absorbed between the two.", "The transition across r²SCAN+rVV10's least direct gap is weak: its Kane energy 2|p|²/m is 0.02 eV, as a mean over polarisations. That is summed over the 2 transitions within about 0.03 eV of the lowest. The first transition at that point whose mean Kane energy is 1 eV or more lies 0.98 eV higher.", "Up to 10 eV, the mean ε₂, smoothed by 0.1 eV, has peaks of 2.4 at 3.0 eV, 5.6 at 4.0 eV, 8.6 at 6.2 eV and 6.9 at 7.2 eV.", "The mean index rises by 0.1485 from 656 to 486 nm, for an Abbe number of 9.3, which doesn't count, since the crystal absorbs at or near those wavelengths.", "Sunlight (AM1.5G) offers 7.1 mA/cm² above the band gap of 2.43 eV, of which a film 500 nm thick on a mirror, with no reflection at its front, absorbs 2.4 by direct transitions. With only the radiative loss of a perfect absorber with that gap, a film's efficiency would be 4.7%. With so indirect a gap a real film also absorbs with a phonon's help, as silicon does, and could be far more efficient.", "In a magnet one shift for all transitions is crude, and those within an ion's own shell, which colour many such crystals, are missing. Its magnetic order, with its orbitals, has less symmetry than the given structure, and so adds to any difference between polarisations. Domains, or warmth, would average that part out. With Tl, spin–orbit coupling could lower the edge by anything from almost nothing to about 1.2 eV, and no value from this spectrum is corrected for that. If p, d or f levels of Tl and Re form a band edge, spin–orbit coupling mixes them, which can brighten a weak or forbidden transition, though not one that parity forbids.", "The order of its spins splits polarisations that the given structure makes alike, so the spread of the onsets is unsure, and the birefringence may owe something to that order.", "The remaining notes are on the crystal's structure and ground state.", "In its magnetic order, a distortion strains the crystal by up to 0.3%, which is averaged out in the structure that is given."]}, "run_times": {"this_property": ["HSE06 single point with band energies (18 atoms, 18 k-points, bands at 5 k-points, spin-polarised): 18 s on 16 vCPUs (AMD EPYC).", "r²SCAN+rVV10 single point with independent-particle optics (18 atoms, 108 k-points, 187 bands, k·p interpolation between the k-points, spin-polarised): 48 s on 16 vCPUs (AMD EPYC).", "r²SCAN+rVV10 single point with independent-particle optics (18 atoms, 108 k-points, 1 k-point for the optics, 44 empty bands, spin-polarised): 17 s on 16 vCPUs (AMD EPYC).", "Together these used 22 vCPU-minutes."]}}